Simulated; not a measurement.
{"material": "amorphous As₄₉Se₅₁", "nominal_atomic_percent": {"As": 49.0, "Se": 51.0}, "how_its_cells_were_made": "A learned potential (a NEP) cooled 6 melts of about 100 atoms (starting temperature 1200 K) at 0.7 K/ps, under 0.3 GPa, and another, PET-MAD, annealed them. VASP, in r²SCAN+rVV10 without spin, then relaxed each glass's atoms and volume at 0 K. The melts were cooled under a load, which was chosen to bring six trial glasses near their measured densities. So fast a quench leaves more disorder than a real glass has, and the composition may really crystallise or unmix.", "cell": "Number 2 of 6. One cell's values scatter about the glass's.", "atoms_in_the_cell": {"As": 50, "Se": 52}, "structure": {"method": "A learned potential's quench, last relaxed in r²SCAN+rVV10 by our DFT code.", "cubic_cell_side_angstrom": 14.252, "positions_angstrom": {"As": [[0.03, 13.88, 0.56], [7.93, 13.4, 0.35], [1.99, 6.49, 3.68], [0.71, 4.81, 0.53], [7.68, 11.37, 1.81], [1.79, 10.11, 9.85], [9.94, 1.33, 2.93], [2.28, 0.79, 8.72], [1.31, 11.63, 3.27], [4.07, 7.35, 0.44], [9.52, 9.79, 5.39], [3.74, 9.7, 1.3], [9.55, 8.81, 14.21], [7.04, 9.65, 11.75], [3.9, 4.02, 10.62], [4.15, 10.79, 4.72], [9.29, 1.76, 8.33], [2.61, 12.73, 12.25], [8.32, 3.01, 1.98], [7.16, 6.14, 8.52], [6.18, 9.82, 8.5], [7.07, 13.4, 11.11], [13.02, 7.94, 0.89], [4.11, 4.18, 8.13], [13.87, 7.29, 4.15], [13.71, 10.83, 9.37], [6.62, 10.7, 5.27], [13.32, 2.06, 8.37], [12.38, 11.63, 5.04], [13.09, 12.04, 11.42], [1.46, 5.36, 6.71], [1.99, 10.33, 12.33], [3.4, 3.35, 1.82], [12.56, 7.36, 7.7], [0.54, 2.65, 11.81], [12.16, 14.01, 5.77], [12.6, 2.73, 1.66], [6.99, 12.71, 3.81], [10.8, 9.58, 3.28], [8.52, 5.37, 13.34], [5.76, 4.04, 4.39], [13.14, 13.84, 8.01], [7.44, 3.07, 11.19], [9.83, 13.27, 6.48], [10.89, 10.94, 0.22], [13.77, 7.26, 10.92], [9.32, 7.29, 5.58], [6.2, 7.28, 11.98], [10.06, 11.75, 2.36], [5.59, 0.61, 9.68]], "Se": [[3.42, 2.12, 7.05], [7.01, 7.33, 6.37], [1.44, 7.78, 9.53], [0.52, 1.54, 1.93], [6.87, 11.88, 7.35], [11.36, 10.36, 6.87], [9.86, 4.49, 0.94], [1.51, 4.11, 10.15], [8.23, 9.28, 9.66], [0.83, 7.12, 14.11], [0.36, 10.87, 5.38], [1.94, 4.24, 4.65], [12.55, 6.17, 2.46], [9.48, 4.36, 11.33], [4.6, 12.69, 3.35], [6.63, 3.88, 13.32], [3.84, 7.5, 12.28], [10.23, 6.87, 7.76], [2.85, 4.16, 13.84], [11.21, 0.92, 0.89], [2.34, 13.25, 0.38], [12.69, 2.07, 10.68], [0.62, 13.68, 11.32], [11.36, 7.35, 13.5], [12.78, 5.65, 9.41], [5.25, 10.78, 10.58], [11.62, 2.79, 3.87], [11.29, 2.88, 7.45], [6.42, 7.68, 0.27], [13.3, 5.64, 5.84], [1.17, 13.67, 7.11], [10.02, 13.78, 8.86], [8.53, 1.04, 6.14], [5.11, 6.97, 9.33], [3.91, 13.28, 9.01], [13.99, 10.6, 13.07], [5.13, 4.98, 2.29], [4.38, 1.75, 11.44], [5.14, 1.71, 3.91], [13.38, 4.12, 13.06], [5.92, 13.07, 13.24], [2.46, 7.38, 5.88], [8.58, 0.99, 11.71], [12.28, 9.01, 10.03], [8.15, 4.16, 4.09], [6.47, 3.89, 7.83], [9.13, 8.17, 2.24], [13.47, 12.37, 2.31], [9.62, 12.43, 13.12], [4.95, 1.52, 1.57], [4.85, 8.94, 3.3], [1.45, 9.51, 2.1]]}}, "density": {"method": "The volume that VASP's r²SCAN+rVV10 gave after the learned potential's quench.", "known_error": "It was about 4% under the measured density in 32 chalcogenide glasses and films.", "g_per_cm3": 4.5}, "thermal_conductivity": {"method": "Calculated by the harmonic theory of Allen and Feldman, in r²SCAN+rVV10 without spin, by our plane-wave PAW DFT code. That relaxed the cell's atoms again at its volume, to 0.003 eV/Å, and found its force constants by perturbation theory, at 300 eV and Γ. They were interpolated to 4×4×4 wavevectors, with the long-ranged forces of the Born charges. A mode's diffusivity sums its couplings to the others by the heat flux, and we gave that sum's delta function a Gaussian's standard deviation of 0.4 meV, which is four spacings of the lower half of the modes. The modes have Bose–Einstein statistics, and the structure is frozen at every temperature. Anharmonicity, the long free paths of sound waves, any electrons' heat and a film's interfaces are left out.", "known_error": "It usually reads low, and it failed its check on changes. For about 35 chalcogenide glasses and films at room temperature, it gave a median of about 0.75 of the measured value, and 0.6 to 1.15 for eight in ten. Most bulk selenides read about 0.7, as did Ge₂Sb₂Te₅, the best-measured film, while one laboratory's films and two Te-rich glasses mostly read high. It followed the changes among bulk Ge–Ga–Se glasses, but among like tellurides it did worse than assuming none. Other temperatures are unchecked, and many such glasses soften or crystallise below 600 K.", "at_300_k_w_per_m_k": 0.146, "along_x_y_and_z_at_300_k_w_per_m_k": [0.144, 0.141, 0.154], "by_temperature_w_per_m_k": {"100 K": 0.13, "150 K": 0.139, "200 K": 0.143, "250 K": 0.145, "300 K": 0.146, "400 K": 0.147, "500 K": 0.148, "600 K": 0.148}}, "dielectric_response": {"method": "Perturbation theory in r²SCAN+rVV10 by our DFT code, on one shifted k-point, with the ions' part from the harmonic modes at Γ. One soft mode can dominate that part in a cell.", "known_error": "These weren't checked against measurements, and defect levels in a quenched cell's gap can inflate them. In 99 chalcogenide cells the electronic constant was a median 6% above that of a method in VASP, and the static one 9%. In this cell, the program warned that the k-points may be too few for this response.", "electronic_dielectric_constant": 8.83, "static_dielectric_constant": 12.2, "mean_born_charges_e": {"As": 1.27, "Se": -1.22}}, "run_times": ["r²SCAN+rVV10 relaxation, perturbation theory with a field and Allen–Feldman sums in our DFT code (102 atoms): 1,075 s on 16 vCPUs (AMD EPYC)."]}